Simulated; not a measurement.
{"series": "Responses to fields and strains: Fluorite oxides with 1 Cd on cation sites and 1 anion vacancy, in a cell of 32 formula units, stress-free", "what_changes": "the host", "about": "These values are gathered from the members' own records, and the series may have further members that aren't given here. A pair of members is compared in the methods that have both. The methods disagree on it if two put it in opposite orders, each by more than any stated margin, and it's otherwise too close to tell if one is within that margin. Signs are counted likewise. A percentage is null where the mean size is within the margin. Agreement between methods doesn't show that they're right.", "quantities": [{"quantity": "the polar phase's mean static permittivity", "methods_and_checks": ["DFT, for one domain at 0 K, from structures that the learned potential PET-MAD proposed. Each functional has its own relaxations. Against measurements, the static permittivity of stress-free cells in r²SCAN+rVV10 had errors of −31 to +145% (8 values) in HfO2 and its alloys and −11 to +27% (6 values) in ZrO2 and its alloys."], "members": [{"member": "Hf0.5Zr0.5O2", "r²SCAN+rVV10": 22.9, "r²SCAN": 23.6, "PBEsol": 24.2, "LDA": 22.8, "HSE06": 22.7}, {"member": "HfO2", "r²SCAN+rVV10": 20.8, "r²SCAN": 21.4, "PBEsol": 22.1, "LDA": 21.0, "HSE06": 20.7}, {"member": "ZrO2", "r²SCAN+rVV10": 24.9, "r²SCAN": 25.7, "PBEsol": 26.2, "LDA": 24.5, "HSE06": 24.7}], "agreement": {"margin": 0.2, "all methods": {"on_each_member's_sign": {"agree": 3, "disagree": 0}, "on_each_pair's_order": {"agree": 3, "disagree": 0}}, "r²SCAN against r²SCAN+rVV10": {"on_each_member's_sign": {"agree": 3, "disagree": 0}, "on_each_pair's_order": {"agree": 3, "disagree": 0}, "mean_difference": 0.7, "mean_absolute_difference_as_percent_of_the_mean_size": 3.1, "mean_absolute_difference_in_changes_between_members_as_percent_of_their_mean_size": 4.9}, "PBEsol against r²SCAN+rVV10": {"on_each_member's_sign": {"agree": 3, "disagree": 0}, "on_each_pair's_order": {"agree": 3, "disagree": 0}, "mean_difference": 1.3, "mean_absolute_difference_as_percent_of_the_mean_size": 5.7, "mean_absolute_difference_in_changes_between_members_as_percent_of_their_mean_size": 0.0}, "LDA against r²SCAN+rVV10": {"on_each_member's_sign": {"agree": 3, "disagree": 0}, "on_each_pair's_order": {"agree": 3, "disagree": 0}, "mean_difference": -0.1, "mean_absolute_difference_as_percent_of_the_mean_size": 1.0, "mean_absolute_difference_in_changes_between_members_as_percent_of_their_mean_size": 14.6}, "HSE06 against r²SCAN+rVV10": {"on_each_member's_sign": {"agree": 3, "disagree": 0}, "on_each_pair's_order": {"agree": 3, "disagree": 0}, "mean_difference": -0.167, "mean_absolute_difference_as_percent_of_the_mean_size": 0.7, "mean_absolute_difference_in_changes_between_members_as_percent_of_their_mean_size": 2.4}}}, {"quantity": "the polar phase's e33, in C/m²", "methods_and_checks": ["DFT, for one domain at 0 K, from structures that the learned potential PET-MAD proposed. Each functional has its own relaxations. Signs are for an axis along the polarisation, as counted from the fluorite structure. This quantity wasn't checked against measurements in HfO2 or ZrO2."], "members": [{"member": "Hf0.5Zr0.5O2", "r²SCAN+rVV10": -1.34, "r²SCAN": -1.18, "PBEsol": -1.26, "LDA": -1.45, "HSE06": -1.14}, {"member": "HfO2", "r²SCAN+rVV10": -1.26, "r²SCAN": -1.13, "PBEsol": -1.19, "LDA": -1.33, "HSE06": -1.14}, {"member": "ZrO2", "r²SCAN+rVV10": -1.46, "r²SCAN": -1.26, "PBEsol": -1.36, "LDA": -1.59, "HSE06": -1.18}], "agreement": {"margin": 0.015, "all methods": {"on_each_member's_sign": {"agree": 3, "disagree": 0}, "on_each_pair's_order": {"agree": 2, "disagree": 0, "too_close_to_tell": 1}}, "r²SCAN against r²SCAN+rVV10": {"on_each_member's_sign": {"agree": 3, "disagree": 0}, "on_each_pair's_order": {"agree": 3, "disagree": 0}, "mean_difference": 0.163, "mean_absolute_difference_as_percent_of_the_mean_size": 12.1, "mean_absolute_difference_in_changes_between_members_as_percent_of_their_mean_size": 35.0}, "PBEsol against r²SCAN+rVV10": {"on_each_member's_sign": {"agree": 3, "disagree": 0}, "on_each_pair's_order": {"agree": 3, "disagree": 0}, "mean_difference": 0.0833, "mean_absolute_difference_as_percent_of_the_mean_size": 6.2, "mean_absolute_difference_in_changes_between_members_as_percent_of_their_mean_size": 15.0}, "LDA against r²SCAN+rVV10": {"on_each_member's_sign": {"agree": 3, "disagree": 0}, "on_each_pair's_order": {"agree": 3, "disagree": 0}, "mean_difference": -0.103, "mean_absolute_difference_as_percent_of_the_mean_size": 7.6, "mean_absolute_difference_in_changes_between_members_as_percent_of_their_mean_size": 30.0}, "HSE06 against r²SCAN+rVV10": {"on_each_member's_sign": {"agree": 3, "disagree": 0}, "on_each_pair's_order": {"agree": 2, "disagree": 0, "too_close_to_tell": 1}, "mean_difference": 0.2, "mean_absolute_difference_as_percent_of_the_mean_size": 14.8, "mean_absolute_difference_in_changes_between_members_as_percent_of_their_mean_size": 80.0}}}, {"quantity": "the polar phase's d33 with its plane clamped, in pm/V", "methods_and_checks": ["DFT, for one domain at 0 K, from structures that the learned potential PET-MAD proposed. Each functional has its own relaxations. Signs are for an axis along the polarisation, as counted from the fluorite structure. This quantity wasn't checked against measurements in HfO2 or ZrO2."], "members": [{"member": "Hf0.5Zr0.5O2", "r²SCAN+rVV10": -3.51, "r²SCAN": -3.07, "PBEsol": -3.42, "LDA": -3.8, "HSE06": -2.89}, {"member": "HfO2", "r²SCAN+rVV10": -3.18, "r²SCAN": -2.84, "PBEsol": -3.15, "LDA": -3.38, "HSE06": -2.83}, {"member": "ZrO2", "r²SCAN+rVV10": -3.96, "r²SCAN": -3.39, "PBEsol": -3.81, "LDA": -4.33, "HSE06": -3.05}], "agreement": {"margin": 0.05, "all methods": {"on_each_member's_sign": {"agree": 3, "disagree": 0}, "on_each_pair's_order": {"agree": 3, "disagree": 0}}, "r²SCAN against r²SCAN+rVV10": {"on_each_member's_sign": {"agree": 3, "disagree": 0}, "on_each_pair's_order": {"agree": 3, "disagree": 0}, "mean_difference": 0.45, "mean_absolute_difference_as_percent_of_the_mean_size": 12.7, "mean_absolute_difference_in_changes_between_members_as_percent_of_their_mean_size": 29.5}, "PBEsol against r²SCAN+rVV10": {"on_each_member's_sign": {"agree": 3, "disagree": 0}, "on_each_pair's_order": {"agree": 3, "disagree": 0}, "mean_difference": 0.09, "mean_absolute_difference_as_percent_of_the_mean_size": 2.5, "mean_absolute_difference_in_changes_between_members_as_percent_of_their_mean_size": 15.4}, "LDA against r²SCAN+rVV10": {"on_each_member's_sign": {"agree": 3, "disagree": 0}, "on_each_pair's_order": {"agree": 3, "disagree": 0}, "mean_difference": -0.287, "mean_absolute_difference_as_percent_of_the_mean_size": 8.1, "mean_absolute_difference_in_changes_between_members_as_percent_of_their_mean_size": 21.8}, "HSE06 against r²SCAN+rVV10": {"on_each_member's_sign": {"agree": 3, "disagree": 0}, "on_each_pair's_order": {"agree": 3, "disagree": 0}, "mean_difference": 0.627, "mean_absolute_difference_as_percent_of_the_mean_size": 17.7, "mean_absolute_difference_in_changes_between_members_as_percent_of_their_mean_size": 71.8}}}, {"quantity": "the tetragonal phase's mean static permittivity", "methods_and_checks": ["DFT, for one domain at 0 K, from structures that the learned potential PET-MAD proposed. Each functional has its own relaxations. Against measurements, the static permittivity of stress-free cells in r²SCAN+rVV10 had errors of −31 to +145% (8 values) in HfO2 and its alloys and −11 to +27% (6 values) in ZrO2 and its alloys."], "members": [{"member": "Hf0.5Zr0.5O2", "r²SCAN+rVV10": 59.2, "r²SCAN": 67.1, "PBEsol": 66.1, "LDA": 45.2, "HSE06": 65.2}, {"member": "HfO2", "note": "In r²SCAN, PBEsol and HSE06 the tetragonal cell has distorted with the cell's own period, and only 44 to 66% of the Hf and Zr that could have eight bonds keep them. That can halve its permittivity. The other methods are in a less distorted form. In r²SCAN+rVV10 the tetragonal cell would deform if it were wholly free, so its permittivity is only that of a held cell. The other methods weren't tested for that. The tetragonal phase's ions don't respond linearly to fields of ±1 MV/cm in r²SCAN+rVV10, so its linear values may hold only for much smaller ones. The tetragonal phase's atoms moved further after its cell was relaxed, which leaves a stress of 0.5 GPa in r²SCAN and 0.7 GPa in PBEsol.", "PBEsol": 79.2, "LDA": 59.9, "HSE06": 31.7}, {"member": "ZrO2", "r²SCAN+rVV10": 46.6, "r²SCAN": 54.4, "PBEsol": 50.2, "LDA": 39.3, "HSE06": 51.8}]}, {"quantity": "the monoclinic phase's mean static permittivity", "methods_and_checks": ["DFT, for one domain at 0 K, from structures that the learned potential PET-MAD proposed. Each functional has its own relaxations. Against measurements, the static permittivity of stress-free cells in r²SCAN+rVV10 had errors of −31 to +145% (8 values) in HfO2 and its alloys and −11 to +27% (6 values) in ZrO2 and its alloys."], "members": [{"member": "Hf0.5Zr0.5O2", "r²SCAN+rVV10": 18.3, "r²SCAN": 18.7, "PBEsol": 19.3, "LDA": 18.3, "HSE06": 18.0}, {"member": "HfO2", "r²SCAN+rVV10": 17.1, "r²SCAN": 17.5, "PBEsol": 18.1, "LDA": 17.3, "HSE06": 16.8}, {"member": "ZrO2", "r²SCAN+rVV10": 19.6, "r²SCAN": 19.9, "PBEsol": 20.4, "LDA": 19.3, "HSE06": 19.2}], "agreement": {"margin": 0.2, "all methods": {"on_each_member's_sign": {"agree": 3, "disagree": 0}, "on_each_pair's_order": {"agree": 3, "disagree": 0}}, "r²SCAN against r²SCAN+rVV10": {"on_each_member's_sign": {"agree": 3, "disagree": 0}, "on_each_pair's_order": {"agree": 3, "disagree": 0}, "mean_difference": 0.367, "mean_absolute_difference_as_percent_of_the_mean_size": 2.0, "mean_absolute_difference_in_changes_between_members_as_percent_of_their_mean_size": 4.0}, "PBEsol against r²SCAN+rVV10": {"on_each_member's_sign": {"agree": 3, "disagree": 0}, "on_each_pair's_order": {"agree": 3, "disagree": 0}, "mean_difference": 0.933, "mean_absolute_difference_as_percent_of_the_mean_size": 5.1, "mean_absolute_difference_in_changes_between_members_as_percent_of_their_mean_size": 8.0}, "LDA against r²SCAN+rVV10": {"on_each_member's_sign": {"agree": 3, "disagree": 0}, "on_each_pair's_order": {"agree": 3, "disagree": 0}, "mean_difference": -0.0333, "mean_absolute_difference_as_percent_of_the_mean_size": 0.9, "mean_absolute_difference_in_changes_between_members_as_percent_of_their_mean_size": 20.0}, "HSE06 against r²SCAN+rVV10": {"on_each_member's_sign": {"agree": 3, "disagree": 0}, "on_each_pair's_order": {"agree": 3, "disagree": 0}, "mean_difference": -0.333, "mean_absolute_difference_as_percent_of_the_mean_size": 1.8, "mean_absolute_difference_in_changes_between_members_as_percent_of_their_mean_size": 4.0}}}]}